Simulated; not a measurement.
{"formula": "MnSn3S6", "space_group": "P2_1/m", "property": "magnetic ground state among collinear orders", "method": {"name": "r²SCAN", "program": "dft", "known_error": "On insulators without a U in our tests, it told rightly whether a magnet has a net moment or is an antiferromagnet in 124 of 135, missed measured ordered moments by 0.4 μB on average, and gave an order to 9 of 22 that really have none. Its competing phases and elements may have used any of our builds. Put on one zero, their energies agreed within 0.13 meV per atom in nine of ten, but about one magnetic run in fifty ended in another state."}, "notes": ["The moments are spins alone, and a site's is that within a sphere whose radius is about 0.4 of its atom's shortest bond.", "The values with spin–orbit coupling rest on a further run, with no atom moved and the spins started along c. All the others leave it out."], "caution": "Some of these results are doubtful; see the notes after them.", "values": {"magnetic_order": "antiferromagnetic", "kind_of_order_is_decided_in_this_method": true, "net_moment_μB_per_formula_unit": 0.0, "site_moments_μB": {"Mn": [4.2, -4.2]}, "with_spin_orbit": {"sizes_of_spin_moments_μB": {"Mn": 4.2}}, "without_it_on_the_same_k_points": {"sizes_of_spin_moments_μB": {"Mn": 4.2}}, "list_of_orders": [{"order": "the ground state's order (spins opposed in all of the Mn–Mn pairs at 3.77 Å, half at 3.97 Å, all at 9.20 Å and half at 9.80 Å)", "energy_meV_per_magnetic_atom": -42}, {"order": "spins opposed in all of the Mn–Mn pairs at 3.77 Å, half at 3.97 Å, none at 9.20 Å and half at 9.80 Å", "energy_meV_per_magnetic_atom": -40}, {"order": "spins opposed in none of the Mn–Mn pairs at 3.77 Å, all at 3.97 Å, all at 9.20 Å and none at 9.80 Å", "energy_meV_per_magnetic_atom": -23}, {"order": "spins opposed in none of the Mn–Mn pairs at 3.77 Å, all at 3.97 Å, all at 9.20 Å and all at 9.80 Å", "energy_meV_per_magnetic_atom": -23}, {"order": "parallel spins", "energy_meV_per_magnetic_atom": 0}]}, "structure": {"cell": {"a": 9.229, "b": 3.765, "c": 12.964, "beta": 94.99}, "sites": [["Mn", "2e", 0.044, 0.25, 0.1356], ["Sn", "2e", 0.127, 0.25, 0.6021], ["Sn", "2e", 0.3906, 0.25, 0.377], ["Sn", "2e", 0.6636, 0.25, 0.9606], ["S", "2e", 0.1565, 0.25, 0.9636], ["S", "2e", 0.4091, 0.25, 0.5942], ["S", "2e", 0.5085, 0.25, 0.1168], ["S", "2e", 0.8002, 0.25, 0.8027], ["S", "2e", 0.8561, 0.25, 0.5416], ["S", "2e", 0.8666, 0.25, 0.2699]], "relaxed_in": "r²SCAN", "starting_structure": "a calculated one from the Alexandria database"}, "ground_state": {"method": "r²SCAN", "program": "dft", "energy_above_hull_meV_per_atom": 56}, "notes_on_the_results": {"notes": ["By their coarse meshes of k-points, the list's energies can be several meV off.", "The crystal's relaxation moved far from the starting structure.", "Spins are opposed in all of the Mn–Mn pairs at 3.76 Å and in half at 4.01 Å. The spins form alternating (112) layers, 3.0 Å apart.", "This is the lowest state found from ten collinear starts. The list's distances and energies, per Mn, are from rougher runs with fewer k-points, on the structure relaxed from parallel spins. With the two compared states relaxed and with the full k-points, this state lies 46 meV per Mn below parallel spins. The list leaves out further states, from −20 up.", "In its magnetic order, a distortion shifts atoms by up to 0.03 Å, which is averaged out in the structure that is given. Before that averaging, Mn has 6 S at 2.45 to 2.91 Å.", "Without a U, the gap in r²SCAN of a compound with moments on an open d shell can be several times too narrow."]}}